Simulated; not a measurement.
{"conductor": "Ru (hcp)", "boundary": "(11-21)[1-100] symmetric tilt boundary", "disorientation_deg": 35, "guest": "Cu", "series": ["The resistance that guests add to the (11-21)[1-100] symmetric tilt boundary of Ru (hcp)", "The resistance that Cu adds to conductors' grain boundaries"], "method": "Landauer transmission at zero bias between two semi-infinite perfect crystals, from plane-wave PAW DFT in our DFT code, in r²SCAN, PBEsol and LAK (the meta-GGA of Lebeda, Aschebrock and Kümmel), all on one structure. The junction's potential comes from a slab of 77 atoms, with about 15 Å or more of each crystal, k-points that span 38 Å or more, a Gaussian smearing of 0.1 eV and no search for lower electronic states. Each crystal's potential comes from a bulk run of its own. The plane waves fade out smoothly around 450 eV in r²SCAN, 360 eV in PBEsol and 570 eV in LAK. The conductance per area, G, is averaged over the electrons' energies at 300 K, with the atoms at rest, and is summed over 779 inequivalent k-points in r²SCAN, which the program refined. With G₁ and G₂ the perfect crystals' ballistic conductances, the specific resistance is 1/G − (1/G₁ + 1/G₂)/2, a formula that takes the arriving electrons' directions to be randomised. 1 fΩ m² is 10⁻¹⁵ Ω m². Those sizes and methods are of the cell with 4.77 guests per nm². The clean boundary has the same cutoffs, in its own repeat.", "structure_found_by": "The clean boundary is flat, ordered and at 0 K. 2,897 trials on interatomic potentials, ranked by the learned potential PET-MAD, proposed its forms. r²SCAN relaxed the best in a periodic bicrystal, whose boundaries are about 13 Å apart, and this is the lowest that ended soundly, or the simplest that ties with it. It was then set between two perfect crystals at r²SCAN's lattice, which were held at the offset of that bicrystal's grains, and r²SCAN relaxed the 20 Å between them again, in a slab with about 7 Å or more of each. At 1.19 guests per nm², a learned potential proposed the guest's sites, r²SCAN relaxed 6 of them, and the lowest sound one was taken. Each denser cell starts from that site in a smaller repeat, with no new search, so it needn't be the lowest form at its coverage, and whether it would form wasn't calculated. Every cell was relaxed as a bicrystal with guests at one of its two boundaries, whose grains could part and slide, and then between perfect crystals as the clean one was. The guests are an ordered array, and not a random one. The dilute guest had no moment over 0.1 μB, so no cell has spin.", "tests": "On 15 ordered grain boundaries in 11 conductors, 25 Å of each crystal in the slab changed the resistance by at most 0.5%. Relaxing a region about 10 Å thicker around each of those boundaries changed its resistance by at most 2%. As a second code, SIESTA with TBtrans repeated 200 of our smaller ordered boundaries in PBEsol, on the same structures and by the same formula. Of those, 95 had a guest, and 183 were drawn at random. It gave no result on 2 more. Our DFT code's whole resistance differed from SIESTA's by a median 1.3%, and by at most 20%. In seven null tests, in which the guest was the host's own atom in a shaken supercell, the resistance came within 1.5% of the clean boundary's, and our margin for a real change is twice that. Without the refined run, what the guests add in the main method moved by a median 0.2% of the clean boundary's resistance, and by at most 3%, in 51 cells of 19 cases. A null test at copper's coherent twin was then 3.6% off, so without that run the margin is 7% at a boundary that reflects under a tenth.", "lab_check": "We found no usable measurement of what a known amount of an impurity adds to a boundary's resistance. On elemental metals' clean boundaries this method missed its lab check, as in earlier studies, since real polycrystals resisted up to several times as much.", "the_dilute_site": {"about": "In r²SCAN, PBEsol and RPBE, on r²SCAN's structures, scaled to each method's lattice, at a fixed length and at 0 K. A negative energy favours the boundary over the guest's lowest site in the bulk. In 20 tests, twice the area moved such an energy by about 0.04 eV on average (3 to 6% of the mean size), and by 0.2 eV at most. The lab check above isn't of these energies.", "sort": "in place of Ru", "distance_from_the_boundary's_plane_A": 0.71}, "by_coverage": [{"guests_per_nm2": 1.19, "guests'_spacing_along_their_rows_and_between_those_A": [9.4, 9.0], "doubts": ["Some of these results are doubtful; see the notes after them."], "results": {"r²SCAN": {"specific_resistance_fOhm_m2": 0.46, "conductance_per_fOhm_m2": 0.9099, "perfect_crystal's_ballistic_conductance_per_fOhm_m2": 1.57, "percent_of_channels_reflected": 41.9, "program's_estimate_of_the_k_sum's_error_in_the_conductance_percent": 0.8}, "PBEsol": {"specific_resistance_fOhm_m2": 0.462, "conductance_per_fOhm_m2": 0.9069, "perfect_crystal's_ballistic_conductance_per_fOhm_m2": 1.56, "percent_of_channels_reflected": 41.9, "program's_estimate_of_the_k_sum's_error_in_the_conductance_percent": 0.9}, "LAK": {"specific_resistance_fOhm_m2": 0.462, "conductance_per_fOhm_m2": 0.9092, "perfect_crystal's_ballistic_conductance_per_fOhm_m2": 1.57, "percent_of_channels_reflected": 42.0, "program's_estimate_of_the_k_sum's_error_in_the_conductance_percent": 0.8}}, "clean_boundary's_specific_resistance_fOhm_m2": {"r²SCAN": 0.396, "PBEsol": 0.398, "LAK": 0.398}, "added_resistance_fOhm_m2": {"r²SCAN": 0.064, "PBEsol": 0.064, "LAK": 0.065}, "added_as_percent_of_the_clean": {"r²SCAN": 16, "PBEsol": 16, "LAK": 16}, "agreement": "All 3 methods with a value have it raise the resistance, by 16%.", "in_r²SCAN": {"guest's_neighbours_within_1.25_times_its_shortest_bonds_A": {"Ru": [2.53, 2.55, 2.56, 2.64, 2.64, 2.66, 2.66, 2.69, 2.7, 2.75, 2.97]}, "widening_over_the_clean_boundary_A": -0.01, "grains'_slide_from_the_start_A": 0.15, "largest_change_in_a_distance_under_3.5_A_from_the_start_A": 0.19, "guest's_Bader_charge_e": 0.06}, "notes_on_the_results": {"doubts": ["In r²SCAN and PBEsol and LAK this cell or the clean one lacks the second, refined self-consistent run, so their difference is less sure."]}}, {"guests_per_nm2": 2.39, "guests'_spacing_along_their_rows_and_between_those_A": [5.0, 8.3], "doubts": ["Some of these results are doubtful; see the notes after them."], "results": {"r²SCAN": {"specific_resistance_fOhm_m2": 0.485, "conductance_per_fOhm_m2": 0.8908, "perfect_crystal's_ballistic_conductance_per_fOhm_m2": 1.57, "percent_of_channels_reflected": 43.2, "program's_estimate_of_the_k_sum's_error_in_the_conductance_percent": 0.8}, "PBEsol": {"specific_resistance_fOhm_m2": 0.487, "conductance_per_fOhm_m2": 0.8868, "perfect_crystal's_ballistic_conductance_per_fOhm_m2": 1.56, "percent_of_channels_reflected": 43.1, "program's_estimate_of_the_k_sum's_error_in_the_conductance_percent": 0.8}, "LAK": {"specific_resistance_fOhm_m2": 0.486, "conductance_per_fOhm_m2": 0.8911, "perfect_crystal's_ballistic_conductance_per_fOhm_m2": 1.57, "percent_of_channels_reflected": 43.3, "program's_estimate_of_the_k_sum's_error_in_the_conductance_percent": 0.8}}, "clean_boundary's_specific_resistance_fOhm_m2": {"r²SCAN": 0.396, "PBEsol": 0.398, "LAK": 0.398}, "added_resistance_fOhm_m2": {"r²SCAN": 0.089, "PBEsol": 0.089, "LAK": 0.088}, "added_as_percent_of_the_clean": {"r²SCAN": 22, "PBEsol": 22, "LAK": 22}, "agreement": "All 3 methods with a value have it raise the resistance, by 22%.", "in_r²SCAN": {"guest's_neighbours_within_1.25_times_its_shortest_bonds_A": {"Ru": [2.52, 2.56, 2.56, 2.61, 2.64, 2.66, 2.67, 2.69, 2.69, 2.79, 2.97, 3.17]}, "widening_over_the_clean_boundary_A": -0.03, "grains'_slide_from_the_start_A": 0.12, "largest_change_in_a_distance_under_3.5_A_from_the_start_A": 0.18, "guest's_Bader_charge_e": 0.07}, "notes_on_the_results": {"doubts": ["In r²SCAN and PBEsol and LAK this cell or the clean one lacks the second, refined self-consistent run, so their difference is less sure."]}}, {"guests_per_nm2": 4.77, "guests'_spacing_along_their_rows_and_between_those_A": [4.7, 4.5], "doubts": ["Some of these results are doubtful; see the notes after them."], "results": {"r²SCAN": {"specific_resistance_fOhm_m2": 0.575, "conductance_per_fOhm_m2": 0.8258, "perfect_crystal's_ballistic_conductance_per_fOhm_m2": 1.57, "percent_of_channels_reflected": 47.5, "program's_estimate_of_the_k_sum's_error_in_the_conductance_percent": 0.7}, "PBEsol": {"specific_resistance_fOhm_m2": 0.576, "conductance_per_fOhm_m2": 0.823, "perfect_crystal's_ballistic_conductance_per_fOhm_m2": 1.57, "percent_of_channels_reflected": 47.4, "program's_estimate_of_the_k_sum's_error_in_the_conductance_percent": 0.7}, "LAK": {"specific_resistance_fOhm_m2": 0.579, "conductance_per_fOhm_m2": 0.8237, "perfect_crystal's_ballistic_conductance_per_fOhm_m2": 1.57, "percent_of_channels_reflected": 47.7, "program's_estimate_of_the_k_sum's_error_in_the_conductance_percent": 0.7}}, "clean_boundary's_specific_resistance_fOhm_m2": {"r²SCAN": 0.396, "PBEsol": 0.398, "LAK": 0.398}, "added_resistance_fOhm_m2": {"r²SCAN": 0.179, "PBEsol": 0.179, "LAK": 0.181}, "added_as_percent_of_the_clean": {"r²SCAN": 45, "PBEsol": 45, "LAK": 46}, "agreement": "All 3 methods with a value have it raise the resistance, by 45% to 46%.", "in_r²SCAN": {"guest's_neighbours_within_1.25_times_its_shortest_bonds_A": {"Ru": [2.47, 2.49, 2.56, 2.59, 2.63, 2.66, 2.69, 2.69, 2.76, 2.86, 2.93, 2.95]}, "widening_over_the_clean_boundary_A": -0.07, "grains'_slide_from_the_start_A": 0.34, "largest_change_in_a_distance_under_3.5_A_from_the_start_A": 0.36, "guest's_Bader_charge_e": 0.07}, "notes_on_the_results": {"doubts": ["In r²SCAN and PBEsol and LAK this cell or the clean one lacks the second, refined self-consistent run, so their difference is less sure."]}}], "the_boundary": {"about": "In r²SCAN, for the clean boundary in the periodic bicrystal. A bond joins atoms within 3.24 Å. An atom is disturbed if its neighbours lie, as a root mean square, over a tenth of the shortest bond from their places in either grain.", "lattice_constants_A": [2.704, 2.704, 4.262], "energy_J_m2": 0.995, "excess_volume_A3_per_A2": 0.05, "repeat's_area_A2": 20.9, "the_boundary's_plane_is": "no mirror or glide plane", "disturbed_atoms_per_nm2": 23.9, "net_bonds_missing_per_nm2": 0.0, "shortest_distances_A": {"bicrystal": {"Ru–Ru": 2.52}, "bulk": {"Ru–Ru": 2.64}}}, "structure_at_4.77_guests_per_nm2": {"guest's_place_among_the_atoms_between_counted_from_0": 14, "repeat_in_the_plane_A": [[4.6836, 0.0, 0.0], [-2.3418, 4.4716, 0.0]], "lower_crystal": {"fills_the_heights_below_A": 2.929, "vectors_A": [[4.6836, 0.0, 0.0], [-2.3418, 4.4716, 0.0], [-2.3418, 0.4088, 1.2888]], "atoms_A": [["Ru", 0.971, 1.943, 5.829], ["Ru", 2.532, -0.089, 6.473]]}, "atoms_between_A": [["Ru", 0.968, 1.128, 3.254], ["Ru", 0.188, 3.571, 3.898], ["Ru", 3.309, 1.54, 4.54], ["Ru", 2.531, 3.981, 5.188], ["Ru", 0.969, 1.95, 5.83], ["Ru", 0.188, 4.392, 6.468], ["Ru", 3.31, 2.364, 7.126], ["Ru", 0.185, 0.326, 7.755], ["Ru", 0.964, 2.769, 8.407], ["Ru", 2.527, 0.742, 9.055], ["Ru", -1.344, 3.188, 9.687], ["Ru", 0.167, 1.149, 10.335], ["Ru", 0.99, 3.563, 10.955], ["Ru", 2.52, 1.605, 11.614], ["Cu", -1.098, 3.955, 12.252], ["Ru", 0.03, 1.67, 12.918], ["Ru", 1.524, 3.666, 13.583], ["Ru", 2.358, 1.246, 14.204], ["Ru", -0.822, 3.282, 14.842], ["Ru", 0.003, 0.846, 15.484], ["Ru", 1.558, 2.875, 16.127], ["Ru", 2.336, 0.432, 16.777], ["Ru", -0.787, 2.47, 17.406], ["Ru", -0.008, 0.027, 18.068], ["Ru", 1.554, 2.056, 18.708], ["Ru", -0.008, 4.088, 19.349], ["Ru", -0.788, 1.649, 19.997], ["Ru", 2.334, 3.681, 20.636], ["Ru", 1.554, 1.242, 21.279], ["Ru", -0.009, 3.274, 21.927], ["Ru", 3.897, 0.831, 22.571]], "upper_crystal": {"fills_the_heights_above_A": 22.895, "vectors_A": [[-4.6836, 0.0, 0.0], [2.3418, -4.4716, 0.0], [2.3418, -0.4088, 1.2888]], "atoms_A": [["Ru", 3.894, -2.413, 18.706], ["Ru", 2.333, -0.382, 19.351]]}}, "run_times": ["r²SCAN relaxation between two leads, in our DFT code (53 atoms): 9 s on one H200.", "r²SCAN relaxation of a bicrystal and its third vector, in our DFT code, 2 runs (80 to 160 atoms): 95 to 228 s each on 32 vCPUs (AMD EPYC).", "r²SCAN relaxation of a bicrystal and its third vector, in our DFT code, 2 runs (80 to 160 atoms): 14 to 18 s each on one H200.", "r²SCAN relaxation between two leads, in our DFT code, 2 runs (106 to 212 atoms): 16 to 28 s each on one H100.", "r²SCAN transmission in our DFT code, 4 runs (77 to 308 atoms): 60 to 586 s each on one H100.", "PBEsol transmission in our DFT code, 3 runs (77 to 308 atoms): 59 to 467 s each on one H100.", "LAK transmission in our DFT code, 3 runs (77 to 308 atoms): 69 to 735 s each on one H100.", "PBEsol transmission in our DFT code (77 atoms): 1,539 s on 32 vCPUs (Intel Xeon).", "LAK transmission in our DFT code (77 atoms): 670 s on 32 vCPUs (AMD EPYC).", "r²SCAN relaxation of a bicrystal and its third vector, in our DFT code, 2 runs (40 atoms): 38 to 111 s each on 16 vCPUs (AMD EPYC).", "r²SCAN relaxation between two leads, in our DFT code (53 atoms): 52 s on 32 vCPUs (AMD EPYC)."]}